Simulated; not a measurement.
{"fragment": "BH2", "formula": "BH2", "covered_by": "acac*, 3 in the cell, or 1.7 a nm²", "abbreviations": {"acac": "acetylacetonate, C5H7O2"}, "face": "Rh(211)", "about": "Part of a network of reactions for the thermal atomic layer deposition of Rh on itself. The slab was cut from the crystal at rev-vdW-DF2's lattice (a = 3.811 Å), and is 8.4 Å thick, with its lowest 50% of atoms held. It has (111) terraces three atoms wide, between (100) steps. In rev-vdW-DF2's tests of this slab with Cl, CO and an adatom, a finer k-mesh than the energies' moved an energy of adsorption by up to 0.02 eV (1.3%), a wider cell (where the site was the same) by 0.006 eV (0.4%), and more held layers by 0.03 eV (1.7%), where the percentages are of those energies' mean size. The clean slab has no moment in rev-vdW-DF2, but r²SCAN+rVV10 has a magnetic state that is 2 meV an atom lower, which isn't used.", "method": "Plane-wave PAW DFT in our DFT code. rev-vdW-DF2 made the structures and vibrations, from starts that learned potentials proposed, and r²SCAN+rVV10, optB88-vdW and RPBE are single points on those structures. optB88-vdW is close kin to rev-vdW-DF2, so their agreement shows little. RPBE has no dispersion, so it binds large fragments too weakly, to the slab and to each other. A star marks what is adsorbed. Energies are electronic, with no zero-point energy unless they say so. PET-MAD ran with D3 dispersion. The slab is Rh120, with its lowest 60 atoms held, in a cell of 1.78 nm² by 25 Å, with a dipole correction. Its k-mesh is 2×2 shifted for structures and 2×2 shifted for energies, which are extrapolated from a Gaussian smearing of 0.2 eV. Each energy had a search for lower electronic states. rev-vdW-DF2's also tested for a magnet, and the other methods have spin only where it found one. In a bond or a structure the slab's atoms are marked (s) and the layer's (l), and z is from the slab's highest atom under the layer alone. Atoms count as bonded within 1.22 times the sum of their covalent radii plus 0.1 Å, and hollows of different stacking aren't told apart. Wavenumbers are with the slab held still, so by the reduced mass the stretch of a bond to one of its atoms is too low, by up to about half where that atom is much the lighter. The layer is held still too, so the stretch of a heavy atom's bond to one of its light atoms can be several times too low. The layer's copies are spectators, and whatever the equation names is added to them. Every structure has that same count, which stay whole on the slab but are arranged anew, and its energy is taken against the layer alone, as its own search arranged it, which needn't be the lowest way. What is added can squeeze the spectators into the rest of a small cell, which can cost more than on a wide face at this coverage. Only a metal atom that is added, bare or in a complex, may bond to spectators, and not if one of its ligands is their like. Any other bond to one counts as another species, and so as another step. Whether such a layer would form, or last at a process's temperature, isn't tested here.", "the_layer_alone_in_rev-vdW-DF2": {"copies_by_their_bonds": {"C to 1 Rh (×2); O to 1 Rh (×2)": 2, "C to 1 Rh (×3); O to 1 Rh (×2)": 1}}, "known_errors": ["Against 9 binding energies of H, O and small molecules on Ru, Rh and Ir, derived from measurements, the mean absolute error was 0.33 eV (29% of the mean size) in rev-vdW-DF2, 0.49 (43%) in r²SCAN+rVV10, 0.33 (29%) in optB88-vdW and 0.29 (25%) in RPBE. In rev-vdW-DF2, all of them were too strong. RPBE's error is mostly that of NH₃ and two alkanes, which it binds too weakly or not at all. In rev-vdW-DF2, 7 differences between them of over 0.2 eV (0.61 on average) were 25% off, and 100% had the right sign. So rev-vdW-DF2 missed our pass mark (0.2 eV and 25%, with differences under 50% off and 85% right in sign). Trends between faces are barely tested. No measured case had a halogen, a precursor or a large ligand, or was on Mo or a compound.", "That check is of clean faces. Among spectators only two values were checked, water's binding among O on Ru and CO's barrier to burning among O on Rh (with 0.44 of a layer, against the measured 0.5), and the mean absolute error was 0.18 eV (20% of the mean size) in rev-vdW-DF2, 0.33 (37%) in r²SCAN+rVV10, 0.18 (21%) in optB88-vdW and 0.27 (30%) in RPBE. These are too few for a pass.", "A lower arrangement may exist. A fragment that is no step's reactant has seldom had such a start.", "Of 161 random states and tops on covered faces, a search twice as long from another seed found one lower by over 0.1 eV for 29 (18%), by 1.12 eV at most, and only a higher one for 25. It found one for 1 of the 2 that had none.", "In 14 random cases with no spin in the narrower cells, VASP's r²SCAN+rVV10 gave the saddles' heights over their two ends within 0.008 eV of this program's on average (1.0% of their mean size), and 0.04 eV at worst."], "search": "The learned potential PET-MAD relaxed 66 starts, and then 32 changes to the lowest. Some were set aside, as it broke up (10 starts); it bonded to a spectator (7 starts); a spectator broke up (4 starts). Another learned potential relaxed the lowest again. DFT relaxed 4 of the proposed structures.", "reaction": "BH3(g) → BH2* + 0.5 H2(g)", "its_energy_eV": {"covered": {"rev-vdW-DF2": -2.54, "r²SCAN+rVV10": -2.78, "optB88-vdW": -2.29, "RPBE": -1.96, "range": "0.82 eV, 34% of their mean size (0.49 eV without RPBE)", "signs": "agree"}, "clean": {"rev-vdW-DF2": -2.59, "r²SCAN+rVV10": -2.85, "optB88-vdW": -2.34, "RPBE": -2.07}}, "rise_from_the_clean_face_eV": {"rev-vdW-DF2": 0.05, "r²SCAN+rVV10": 0.06, "optB88-vdW": 0.05, "RPBE": 0.11, "range": "0.06 eV, of values near zero (0.01 eV without RPBE)", "signs": "agree"}, "in_rev-vdW-DF2": {"bonded": "B to 5 Rh; H to 2 Rh; H to 1 Rh", "bonded_on_the_clean_face": "B to 5 Rh; H to 2 Rh; H to 1 Rh", "bonds_to_the_slab_Å": {"B1–Rh(s)": [2.1, 2.1, 2.4, 2.41, 2.42], "H2–Rh(s)": [1.91, 1.93], "H3–Rh(s)": [1.92]}, "own_bonds_Å": {"B1–H2": 1.39, "B1–H3": 1.31}, "bader_charge_e": -0.05, "bader_charges_e": {"B1": 0.72, "H2": -0.35, "H3": -0.43}, "work_function_eV": {"the_layer_alone": 4.52, "with_it": 4.54}, "wavenumbers_cm-1": "234 364 439 530 606 628 1025 1407 1793", "to_the_nearest_spectators_Å": ["H3–H(l) 2.67", "H3–H(l) 3.09", "B1–H(l) 3.98"], "structure_Å": "B1 0.00 0.00 0.06; H2 -1.04 -0.21 0.96; H3 1.06 0.23 0.80; Rh(s) -0.08 1.39 -1.51; Rh(s) 0.49 -1.32 -1.50; Rh(s) 2.26 0.46 -0.68; Rh(s) -2.21 0.91 -0.05; Rh(s) -1.69 -1.72 -0.05; H(l) 2.97 0.05 2.65; H(l) 1.10 2.72 2.62; H(l) 0.97 -3.34 1.99"}, "notes": ["Some of the clean face's values are from a cell of another width."], "doubts": ["Some of these results are doubtful; see the notes after them."], "notes_on_the_results": {"doubts": ["In rev-vdW-DF2 2 of 4 starts of BH2* didn't stay as they were. The lowest of those became BH* + H*, 0.29 eV below the given state, which may be short-lived."]}, "run_times": ["a search for a fragment's layers with the learned potential PET-MAD (260 atoms): 11,988 s on 16 vCPUs (AMD EPYC).", "anneals by molecular dynamics, and relaxations with a learned potential, and not DFT (162 atoms): 139 s on one shared H100.", "relaxations with a learned potential, and not DFT, 2 runs (162 to 165 atoms): 3 s each on one shared H100.", "rev-vdW-DF2 relaxation of a slab in our DFT code, 8 runs (162 to 165 atoms): 449 to 1,946 s each on 16 vCPUs (AMD EPYC).", "rev-vdW-DF2 single point on a slab in our DFT code, with a search for lower electronic states, 4 runs (162 to 165 atoms): 250 to 1,072 s each on 16 vCPUs (AMD EPYC, Intel Xeon).", "a search for a fragment's poses with the learned potential PET-MAD (123 atoms): 281 s on 16 vCPUs (Intel Xeon).", "a search for a fragment's poses among spectators with the learned potential PET-MAD (165 atoms): 634 s on 16 vCPUs (AMD EPYC).", "r²SCAN+rVV10 single point on a slab in our DFT code, with a search for lower electronic states, 2 runs (162 to 165 atoms): 286 to 400 s each on 16 vCPUs (AMD EPYC, Intel Xeon).", "optB88-vdW single point on a slab in our DFT code, with a search for lower electronic states, 2 runs (162 to 165 atoms): 106 to 334 s each on 16 vCPUs (AMD EPYC, Intel Xeon).", "RPBE single point on a slab in our DFT code, with a search for lower electronic states, 2 runs (162 to 165 atoms): 110 to 128 s each on 16 vCPUs (AMD EPYC, Intel Xeon).", "rev-vdW-DF2 force constants of an adsorbate by finite differences in our DFT code (165 atoms): 1,264 s on 16 vCPUs (Intel Xeon)."]}